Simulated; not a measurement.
{"formula": "K2In2B2P4O16(OH)2", "space_group": "P-1", "property": "band gap under pressure", "method": {"name": "r²SCAN, from cells of slightly less and more volume with the shape and atoms relaxed, at 0 K", "program": "dft", "known_error": "In our tests of r²SCAN on nine mostly stiff crystals without moments, the gap's dE/d ln V was on average 1.0 eV from the measured one and its dE/dP 7 meV per GPa, though a soft crystal's error per GPa can be many times that."}, "notes": ["The remaining notes are on the crystal's structure and ground state.", "The gap in r²SCAN is typically 20 to 30% too narrow, by our tests."], "structure": {"cell": {"a": 5.273, "b": 8.216, "c": 8.475, "alpha": 88.57, "beta": 79.77, "gamma": 87.03}, "sites": [["K", "2i", 0.2207, 0.3252, 0.1127], ["In", "2i", 0.2245, 0.8071, 0.2001], ["H", "2i", 0.0686, 0.8648, 0.5227], ["B", "2i", 0.3927, 0.7347, 0.5572], ["P", "2i", 0.282, 0.9332, 0.8118], ["P", "2i", 0.3058, 0.4254, 0.6981], ["O", "2i", 0.0229, 0.9785, 0.7578], ["O", "2i", 0.0583, 0.3699, 0.7996], ["O", "2i", 0.2392, 0.8058, 0.9481], ["O", "2i", 0.2205, 0.8157, 0.4569], ["O", "2i", 0.2449, 0.6045, 0.6496], ["O", "2i", 0.3689, 0.3239, 0.5423], ["O", "2i", 0.4129, 0.0811, 0.8557], ["O", "2i", 0.4694, 0.5853, 0.2108], ["O", "2i", 0.4669, 0.849, 0.6682]], "relaxed_in": "r²SCAN", "starting_structure": "a calculated one from the Materials Project"}, "values": {"gap_slope_with_pressure_meV_per_GPa": 84.0, "gap_slope_with_log_volume_eV": -4.64, "least_direct_gap_slope_with_log_volume_eV": -4.15, "hydrostatic_bulk_modulus_GPa": 55.2}, "ground_state": {"method": "r²SCAN", "program": "dft", "energy_above_hull_meV_per_atom": 0, "band_gap_eV": 5.12, "magnetic_order": "none"}, "notes_on_the_results": {"notes": ["With 2% less and more volume (steps of 0.02 in ln V), and the shape and atoms relaxed, the pressure changes by +1.17 and −1.04 GPa, which is a bulk modulus of 55.2 GPa. Each 1% of volume changes a by 0.30%, b by 0.71% and c by −0.01%, and the angles too.", "The r²SCAN gap changes by +93 meV when squeezed and by −93 meV when stretched, so dE/d ln V is −4.64 eV and dE/dP is 84.0 meV per GPa.", "The least direct gap changes by +82 meV when squeezed and by −84 meV when stretched, so its dE/d ln V is −4.15 eV and its dE/dP is 75.1 meV per GPa."]}, "run_times": {"this_property": ["r²SCAN relaxation in a fixed cell, 11 runs (30 atoms, 112 k-points): from 19 s (2 steps) to 83 s (9 steps) on 16 vCPUs (AMD EPYC), summing to 10 min.", "r²SCAN single point with band energies, 3 runs (30 atoms, 32 k-points, bands at 67 k-points): 14 to 19 s each on 16 vCPUs (AMD EPYC), summing to 52 s.", "Together these used 3.0 vCPU-hours."]}}